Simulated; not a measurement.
{"formula": "PdAu2Zn4", "space_group": "Cmmm", "property": "plasma frequency and Fermi velocity", "method": {"name": "r²SCAN", "program": "The DFT code and BoltzTraP2 26.3.1", "known_error": "In our tests on 28 metals, its plasma frequencies missed the measured ones by 13% in the median and were mostly too high, most of all in the magnets Fe and FeSn, at 1.7 and 2.6 times the measured."}, "notes": ["BoltzTraP2 interpolated the bands from 768 irreducible k-points. The sums over the Fermi surface are at 300 K, without spin–orbit coupling. The plasma frequency is Drude's, unscreened. All electrons are taken to have one mean free path λ, which isn't calculated. Correlations that make electrons heavier are left out."], "values": {"plasma_frequency_eV": 6.82, "rms_fermi_velocity_1e5_m_per_s": 9.61, "resistivity_times_mean_free_path_1e-16_ohm_m2": 10.9, "lowest_plasma_frequency_eV": 6.4, "highest_plasma_frequency_eV": 7.02, "resistivity_times_mean_free_path_along_best_axis_1e-16_ohm_m2": 10.4, "resistivity_times_mean_free_path_along_worst_axis_1e-16_ohm_m2": 12.2}, "structure": {"cell": {"a": 6.412, "b": 8.43, "c": 4.206}, "sites": [["Pd", "2a", 0, 0, 0], ["Au", "4j", 0, 0.237, 0.5], ["Zn", "4e", 0.25, 0.25, 0], ["Zn", "4h", 0.2804, 0, 0.5]], "relaxed_in": "r²SCAN", "starting_structure": "a calculated one from the Alexandria database"}, "ground_state": {"method": "r²SCAN", "program": "dft", "energy_above_hull_meV_per_atom": 46, "magnetic_order": "none"}, "notes_on_the_results": {"notes": ["The plasma frequency is 7.02 eV along a, 7.01 along c and 6.40 along b, with a root mean square of 6.82. On their own k-mesh, these sums have 0.31 states per eV and atom at the Fermi level.", "The resistivity times λ is 10.4 × 10⁻¹⁶ Ω m² along a, 10.4 along c and 12.2 along b, with a harmonic mean of 10.9."]}, "run_times": {"this_property": ["r²SCAN single point with band energies (7 atoms, 360 k-points, bands at 115 k-points): 17 s on 4 vCPUs (AMD EPYC).", "r²SCAN single point with band energies, 4 runs (7 atoms, 360 k-points): from 9 s (bands at 305 k-points) to 13 s (bands at 768 k-points) on 16 vCPUs (AMD EPYC), summing to 45 s.", "BoltzTraP2, band interpolation and Boltzmann transport, 3 runs (7 atoms, 4 bands): from 7 s (115 irreducible k-points) to 10 s (768 irreducible k-points) on 4 vCPUs (AMD EPYC), summing to 26 s.", "Together these used 15 vCPU-minutes."]}}